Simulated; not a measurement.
{"material": "amorphous SiO₂/largely crystalline HfO₂ with an oxide layer of 50% Ca and 50% U", "family": "dipole layers between amorphous silica and largely crystalline hafnia", "design": {"dopant": "U", "codopant": "Ca", "share": 50}, "added_cations_1e14_per_cm2": {"Ca": 3.63, "U": 3.63}, "method": "Learned potentials made this structure. NEP89 quenched the two films, and PET-MAD relaxed them, and then, with every mass set to 25 u, melted the middle of the stack at 5000 K, held it at 3200 K for 4.5 ps, cooled it to 1400 K in 9 ps and then to 100 K, and relaxed it. r²SCAN at 500 eV (PAW, Γ point, dipole correction) then relaxed it for up to 12 steps, towards 0.12 eV/Å. Atoms tagged 0 stayed where the potentials put them, and those tagged 2 moved as one body. The undoped stacks' and crystalline oxides' values were calculated beforehand in the DFT code, with the same PAW files. A threshold shift is the vacuum step of a blank, which is the same stack with a layer of HfO₂, less this stack's.", "check_against_measurements": "This method missed its check: for six elements, differences between mean shifts were 0.32 V off, where 0.25 was allowed and predicting no change gives 0.44. That supports a large change's direction, and not its size. The other quantities are unchecked. No measured shift was compared for Ca. No measured shift was compared for U.", "limits": "There is no silicon channel, gate metal or fixed charge, and the layer was put at the interface by hand. The potentials have no explicit long-range electrostatics. PET-MAD's energies favour large dipoles more than r²SCAN's do, so it probably exaggerates differences between layers. The slab's free faces can set its gap. The melt's height is fixed by an assumed volume for each oxide, which the added thickness mostly repeats.", "note": "This is one small glass. Its step scatters from glass to glass by 0.6 to 1.2 V, depending on the layer, so only the mean of many is a prediction. A state's shares are as the DFT code divides it among the atoms, and another division would give other shares.", "zero_of_the_shifts": "The blank only adds HfO₂ to HfO₂, which should shift nothing, yet its vacuum step lies 0.26 ± 0.05 V from that of the stack with no layer, for an unknown cause. So the zero of these shifts is unsure by about that much, and those from the blank were mostly more negative than the measured ones.", "threshold_shift_of_all_cells_V": {"mean": -0.321, "standard_error": 0.074, "cells": 124, "mean_from_the_stack_with_no_layer": -0.041}, "left_out_of_the_mean_because": "the gap was under 0.2 eV", "r2SCAN": {"vacuum_step_hafnia_less_silica_eV": 0.33, "slab_gap_eV": 0.111, "highest_filled_state_shares": {"O": 0.95, "Si": 0.0, "Hf": 0.04, "U": 0.01, "Ca": 0.0}, "lowest_empty_state_shares": {"O": 0.09, "Si": 0.0, "Hf": 0.0, "U": 0.9, "Ca": 0.0}, "threshold_shift_V": -1.949, "largest_force_left_eV_per_angstrom": 0.055, "dopants": {"Ca": {"effective_coordination_number": 5.29, "oxygen_bond_angstrom": 2.398, "share_of_its_oxygens_on_Si": 0.25, "share_of_its_oxygens_on_Hf": 0.71}, "U": {"effective_coordination_number": 4.38, "oxygen_bond_angstrom": 1.993, "share_of_its_oxygens_on_Si": 0.5, "share_of_its_oxygens_on_Hf": 0.28}}, "Si_O_Si_bridges": 39, "oxygens_on_one_Si": 18, "O_O_bonds": 0}, "structure_from_the_learned_potentials": {"cell_angstrom": [10.5, 10.5, 30.0], "elements": "O O O O O O Si Si O Si Si O Si Si O O O Si O O O O O Si O Si O O O O O O Si O O Si Si Si O Si O O O O Si O O O Si O O Si Si Si O Si O O O Si O Si O O O Si O O O Si O O O Hf O Hf O O Hf O O O O O Hf Hf O O O O O O Hf O Hf O O O O Hf O O O O O O Hf Hf Hf Hf O O Hf O O O Hf Hf O O O Hf O O O Hf Hf Hf O Hf O O O Hf Hf O O Hf O O O O O Hf O O O O O U O O O Ca O Ca U O O O O U Ca O O U Ca O", "tags": "010010110101110000001111100001100101110110010101000011100010001111111111211221122212122212112112111122211112121122222122212122222121121112112111111111111111111111111111", "positions_angstrom": [[6.141, 8.973, 7.567], [8.101, 9.439, 13.132], [9.391, 1.949, 9.326], [10.166, 5.298, 6.52], [1.15, 7.957, 10.174], [6.963, 2.756, 8.679], [8.337, 3.213, 9.463], [9.592, 6.097, 12.943], [1.742, 6.793, 5.748], [4.676, 8.691, 10.649], [8.683, 5.002, 7.127], [8.898, 0.46, 11.335], [5.041, 4.539, 13.961], [4.873, 9.581, 16.834], [5.403, 3.307, 6.721], [3.148, 7.397, 7.925], [1.824, 9.548, 8.25], [3.17, 6.574, 6.521], [3.683, 3.306, 8.699], [4.172, 9.455, 9.316], [6.197, 8.866, 11.222], [4.9, 3.746, 19.462], [8.108, 5.556, 12.897], [3.563, 3.195, 10.351], [4.42, 7.096, 10.488], [0.199, 6.823, 6.271], [8.494, 9.266, 6.843], [4.538, 7.1, 5.792], [6.724, 8.22, 5.271], [3.21, 0.776, 13.457], [5.76, 0.509, 12.574], [7.877, 6.436, 6.905], [0.592, 8.653, 8.837], [3.78, 9.515, 11.773], [10.077, 9.801, 9.32], [9.04, 0.424, 9.754], [0.719, 7.931, 11.733], [6.485, 9.515, 12.718], [7.638, 0.006, 9.081], [7.237, 4.66, 11.908], [1.432, 2.935, 14.13], [3.407, 5.007, 6.772], [8.854, 4.558, 8.7], [9.808, 7.117, 11.719], [5.357, 8.448, 6.21], [6.195, 4.011, 12.951], [4.016, 9.436, 6.552], [1.855, 7.12, 12.547], [8.147, 7.855, 6.061], [7.968, 3.675, 6.441], [6.979, 1.038, 6.733], [7.304, 10.127, 7.554], [0.315, 4.631, 18.287], [5.212, 5.713, 10.178], [5.385, 4.73, 15.497], [4.506, 4.257, 7.688], [0.11, 7.644, 7.673], [5.345, 5.358, 8.601], [5.88, 8.709, 13.955], [3.329, 9.028, 8.0], [9.567, 7.525, 5.293], [6.842, 2.643, 7.069], [8.013, 3.538, 11.02], [0.286, 9.379, 12.389], [3.943, 1.721, 10.981], [9.463, 10.298, 12.686], [4.52, 4.411, 10.854], [9.79, 6.869, 14.355], [6.657, 5.756, 10.856], [4.176, 0.592, 12.154], [9.765, 0.953, 13.733], [6.922, 6.717, 15.399], [10.31, 3.536, 24.727], [5.118, 9.5, 20.244], [6.228, 2.77, 17.079], [10.309, 10.226, 23.201], [5.059, 9.108, 22.914], [7.088, 2.509, 21.255], [5.149, 5.83, 20.062], [5.058, 6.386, 22.715], [5.06, 3.856, 22.905], [6.807, 3.537, 24.724], [0.098, 4.842, 12.71], [8.559, 9.111, 22.909], [5.167, 2.285, 20.731], [6.809, 4.975, 23.195], [10.311, 6.342, 24.667], [10.307, 1.093, 24.678], [6.48, 9.834, 16.791], [1.558, 9.106, 22.91], [10.25, 5.088, 21.127], [5.908, 7.7, 20.136], [1.558, 7.634, 24.298], [3.272, 2.457, 21.198], [0.396, 6.414, 16.059], [8.56, 3.861, 22.913], [2.782, 7.682, 19.965], [9.894, 2.47, 20.96], [3.355, 10.019, 21.077], [2.889, 7.702, 17.83], [5.066, 1.135, 22.718], [8.559, 6.388, 22.712], [3.306, 8.782, 24.729], [4.286, 9.315, 18.355], [8.475, 10.346, 18.848], [1.371, 9.004, 18.312], [4.917, 4.282, 17.472], [1.559, 2.387, 24.303], [8.512, 3.94, 20.494], [5.058, 7.635, 24.301], [0.222, 4.316, 16.67], [6.318, 5.468, 18.257], [10.311, 4.973, 23.195], [3.309, 6.34, 24.671], [1.563, 6.383, 22.713], [10.307, 8.783, 24.726], [3.309, 10.22, 23.2], [1.42, 2.31, 20.664], [6.808, 6.343, 24.67], [6.809, 8.784, 24.727], [8.56, 1.141, 22.718], [1.501, 6.141, 20.536], [1.561, 3.854, 22.909], [0.266, 7.729, 20.633], [3.31, 3.534, 24.726], [3.31, 4.972, 23.196], [8.558, 7.638, 24.297], [5.06, 2.389, 24.3], [3.311, 1.092, 24.67], [8.517, 0.929, 20.581], [1.555, 1.134, 22.72], [5.61, 0.863, 19.34], [6.898, 5.156, 21.022], [6.809, 10.226, 23.202], [7.191, 1.202, 17.788], [9.121, 9.506, 15.742], [1.036, 1.276, 15.989], [8.559, 2.388, 24.304], [1.829, 7.68, 16.049], [10.138, 10.188, 21.122], [6.813, 1.094, 24.678], [9.115, 7.006, 16.807], [6.933, 10.055, 21.138], [1.465, 9.358, 20.264], [4.174, 5.781, 13.337], [4.137, 0.374, 16.143], [3.329, 5.328, 21.081], [3.216, 3.107, 16.61], [9.255, 4.704, 18.716], [10.084, 2.46, 15.226], [1.31, 3.855, 19.287], [8.869, 1.556, 16.585], [1.0, 6.146, 18.236], [3.599, 7.852, 14.15], [4.322, 8.189, 16.246], [7.858, 4.874, 16.807], [3.044, 1.88, 15.184], [1.804, 5.463, 14.692], [3.894, 3.362, 13.797], [8.77, 3.71, 14.847], [3.825, 5.942, 18.245], [2.141, 4.774, 12.962], [10.414, 0.003, 17.622], [8.136, 2.389, 19.096], [1.315, 0.822, 19.462], [7.892, 8.205, 15.507], [8.49, 7.925, 20.813], [2.2, 3.689, 11.133]]}, "structure_after_r2SCAN": {"cell_angstrom": [10.5, 10.5, 30.0], "elements": "O O O O O O Si Si O Si Si O Si Si O O O Si O O O O O Si O Si O O O O O O Si O O Si Si Si O Si O O O O Si O O O Si O O Si Si Si O Si O O O Si O Si O O O Si O O O Si O O O Hf O Hf O O Hf O O O O O Hf Hf O O O O O O Hf O Hf O O O O Hf O O O O O O Hf Hf Hf Hf O O Hf O O O Hf Hf O O O Hf O O O Hf Hf Hf O Hf O O O Hf Hf O O Hf O O O O O Hf O O O O O U O O O Ca O Ca U O O O O U Ca O O U Ca O", "tags": "010010110101110000001111100001100101110110010101000011100010001111111111211221122212122212112112111122211112121122222122212122222121121112112111111111111111111111111111", "positions_angstrom": [[6.141, 8.973, 7.567], [8.09, 9.376, 13.114], [9.391, 1.949, 9.326], [10.166, 5.298, 6.52], [1.128, 7.92, 10.162], [6.963, 2.756, 8.679], [8.338, 3.209, 9.463], [9.593, 6.014, 12.964], [1.742, 6.793, 5.748], [4.687, 8.676, 10.637], [8.683, 5.002, 7.127], [8.915, 0.438, 11.34], [5.05, 4.454, 13.994], [4.881, 9.444, 16.846], [5.403, 3.307, 6.721], [3.148, 7.397, 7.925], [1.824, 9.548, 8.25], [3.17, 6.574, 6.521], [3.683, 3.306, 8.699], [4.172, 9.455, 9.316], [6.21, 8.856, 11.185], [4.931, 3.6, 19.484], [8.107, 5.481, 12.926], [3.563, 3.164, 10.352], [4.422, 7.086, 10.473], [0.199, 6.823, 6.271], [8.494, 9.266, 6.843], [4.538, 7.1, 5.792], [6.724, 8.22, 5.271], [3.213, 0.706, 13.451], [5.769, 0.458, 12.594], [7.877, 6.436, 6.905], [0.592, 8.653, 8.837], [3.783, 9.493, 11.749], [10.077, 9.801, 9.32], [9.042, 0.422, 9.761], [0.699, 7.841, 11.723], [6.473, 9.446, 12.714], [7.638, 0.006, 9.081], [7.224, 4.615, 11.925], [1.458, 2.838, 14.12], [3.407, 5.007, 6.772], [8.854, 4.558, 8.7], [9.796, 7.017, 11.72], [5.357, 8.448, 6.21], [6.174, 3.944, 12.938], [4.016, 9.436, 6.552], [1.836, 7.005, 12.52], [8.147, 7.855, 6.061], [7.968, 3.675, 6.441], [6.979, 1.038, 6.733], [7.304, 10.127, 7.554], [0.32, 4.468, 18.278], [5.206, 5.696, 10.187], [5.406, 4.629, 15.519], [4.506, 4.257, 7.688], [0.11, 7.644, 7.673], [5.345, 5.358, 8.601], [5.834, 8.61, 13.903], [3.329, 9.028, 8.0], [9.567, 7.525, 5.293], [6.842, 2.643, 7.069], [8.012, 3.515, 11.02], [0.263, 9.284, 12.38], [3.986, 1.701, 10.988], [9.454, 10.222, 12.676], [4.471, 4.414, 10.855], [9.813, 6.752, 14.38], [6.642, 5.72, 10.882], [4.197, 0.554, 12.151], [9.784, 0.854, 13.737], [6.929, 6.664, 15.44], [10.32, 3.345, 24.724], [5.142, 9.344, 20.271], [6.224, 2.638, 17.061], [10.318, 10.035, 23.199], [5.069, 8.917, 22.912], [7.112, 2.349, 21.26], [5.154, 5.679, 20.143], [5.068, 6.195, 22.712], [5.069, 3.666, 22.902], [6.817, 3.346, 24.722], [0.113, 4.764, 12.702], [8.568, 8.92, 22.906], [5.183, 2.133, 20.77], [6.818, 4.784, 23.193], [10.321, 6.151, 24.664], [10.316, 0.902, 24.676], [6.482, 9.718, 16.766], [1.568, 8.916, 22.907], [10.28, 4.901, 21.111], [5.893, 7.544, 20.111], [1.568, 7.443, 24.296], [3.282, 2.307, 21.205], [0.416, 6.303, 16.109], [8.57, 3.67, 22.91], [2.795, 7.521, 19.964], [9.895, 2.299, 20.966], [3.367, 9.848, 21.072], [2.915, 7.56, 17.858], [5.076, 0.944, 22.715], [8.569, 6.198, 22.71], [3.316, 8.591, 24.726], [4.309, 9.182, 18.365], [8.488, 10.23, 18.81], [1.378, 8.844, 18.317], [4.94, 4.168, 17.531], [1.569, 2.196, 24.301], [8.529, 3.777, 20.504], [5.068, 7.444, 24.299], [0.22, 4.176, 16.639], [6.339, 5.33, 18.262], [10.321, 4.782, 23.193], [3.319, 6.149, 24.668], [1.573, 6.193, 22.71], [10.317, 8.593, 24.723], [3.318, 10.03, 23.198], [1.425, 2.156, 20.7], [6.818, 6.152, 24.667], [6.819, 8.594, 24.725], [8.57, 0.95, 22.715], [1.505, 5.978, 20.568], [1.57, 3.663, 22.906], [0.285, 7.56, 20.622], [3.32, 3.343, 24.723], [3.32, 4.781, 23.193], [8.568, 7.448, 24.295], [5.07, 2.198, 24.297], [3.321, 0.901, 24.667], [8.529, 0.762, 20.592], [1.565, 0.943, 22.718], [5.64, 0.721, 19.345], [6.903, 4.994, 21.018], [6.819, 10.036, 23.2], [7.179, 1.086, 17.823], [9.166, 9.41, 15.742], [1.08, 1.18, 15.988], [8.569, 2.197, 24.302], [1.858, 7.534, 16.034], [10.133, 10.004, 21.104], [6.823, 0.903, 24.675], [9.126, 6.93, 16.819], [6.955, 9.879, 21.128], [1.475, 9.201, 20.283], [4.151, 5.676, 13.363], [4.112, 0.228, 16.136], [3.333, 5.157, 21.079], [3.218, 2.976, 16.605], [9.264, 4.55, 18.7], [10.082, 2.353, 15.227], [1.308, 3.658, 19.245], [8.9, 1.488, 16.582], [0.998, 5.985, 18.204], [3.602, 7.766, 14.182], [4.339, 8.062, 16.245], [7.854, 4.763, 16.816], [3.049, 1.762, 15.198], [1.806, 5.329, 14.682], [3.898, 3.276, 13.823], [8.754, 3.575, 14.816], [3.82, 5.791, 18.248], [2.143, 4.672, 12.962], [10.466, -0.096, 17.677], [8.134, 2.254, 19.096], [1.328, 0.666, 19.491], [7.922, 8.128, 15.532], [8.52, 7.754, 20.84], [2.178, 3.59, 11.136]]}, "run_times": ["melt and quench of 2 cells with the learned potential PET-MAD, 64 runs (168 atoms): 3,967 to 7,503 s each on 4 vCPUs (AMD EPYC).", "r²SCAN relaxation, 128 runs (168 atoms): 435 to 2,648 s each on 16 vCPUs (AMD EPYC, Intel Xeon).", "HSE06 single point, 4 runs (168 atoms): 721 to 2,052 s each on 16 vCPUs (AMD EPYC, Intel Xeon)."]}